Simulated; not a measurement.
{"formula": "ZrNi2Zn", "space_group": "P6_3/mmc", "property": "relaxed structure and formation energy", "method": {"name": "r²SCAN", "program": "dft", "known_error": "On alloys and other crystals with few anions or none in our tests, it missed measured formation enthalpies by 0.05 eV per atom and volumes by 1.5% on average. Its competing phases and elements may have used any of our builds. Put on one zero, their energies agreed within 0.13 meV per atom in nine of ten, but about one magnetic run in fifty ended in another state."}, "notes": ["A learned potential took the relaxation's first steps, and DFT finished it. No distortion of lower symmetry was looked for, except any that an order of spins or orbitals brings, so the crystal may be unstable against one.", "The hull is built from a list of measured and predicted phases of these elements, in the same method. Most of those were relaxed by a learned potential and then loosely by DFT, which in a few left the potential's cell as it was.", "In our tests the cohesive energies of 22 transition metals missed by 0.4 eV per atom on average, and a compound carries its elements' errors in proportion.", "The states at the Fermi level are averaged over about 0.1 eV.", "The formation energy is relative to ω-Zr (lower in r²SCAN than its usual form), ferromagnetic fcc Ni and hcp Zn."], "caution": "Some of these results are doubtful; see the notes after them.", "values": {"formation_energy_eV_per_atom": -0.432, "energy_above_hull_meV_per_atom": 0, "cohesive_energy_eV_per_atom": 4.55, "band_gap_eV": 0.0, "states_at_fermi_level_per_eV_per_atom": 0.58, "unenhanced_sommerfeld_coefficient_mJ_per_K2_per_mol_of_atoms": 1.37, "density_g_per_cm3": 7.98, "volume_Å3_per_atom": 14.26, "magnetic_order": "none", "dimensions_of_bonding": 3, "is_polar": false, "nearest_neighbours_Å": {"Ni–Zn": 2.44, "Zr–Ni": 2.68}, "neighbours": {"Zr": "8 Ni (2 at 2.68 and 6 at 2.69 Å) and 6 Zn at 3.08 Å", "Ni": "3 Zn at 2.44 Å, 4 Ni (1 at 2.62 and 3 at 2.72 Å) and 4 Zr (1 at 2.68 and 3 at 2.69 Å)", "Zn": "6 Ni at 2.44 Å and 6 Zr at 3.08 Å"}, "shortest_distances_of_other_pairs_Å": {"Zn–Zn": 3.99}, "lowest_mixture_of_other_formulas": [{"formula": "ZrNi4Zn", "space_group": "F-43m", "share_of_atoms": 0.5, "formation_energy_eV_per_atom": -0.399, "structure_is_from": "the Materials Project"}, {"formula": "ZrNiZn", "space_group": "P-62m", "share_of_atoms": 0.5, "formation_energy_eV_per_atom": -0.448, "structure_is_from": "OQMD"}], "energy_above_that_mixture_meV_per_atom": -9}, "structure": {"cell": {"a": 4.065, "c": 7.974}, "sites": [["Zr", "2c", "1/3", "2/3", 0.25], ["Ni", "4f", "1/3", "2/3", 0.5858], ["Zn", "2a", 0, 0, 0]], "relaxed_in": "r²SCAN", "before_relaxation": {"source": "a guess, made by putting other elements into another crystal's structure, and relaxing or resizing it with learned potentials", "space_group": "P6_3/mmc", "cell": {"a": 4.078, "c": 7.924}, "sites": [["Zr", "2c", "1/3", "2/3", 0.25], ["Ni", "4f", "1/3", "2/3", 0.5857], ["Zn", "2a", 0, 0, 0]]}}, "notes_on_the_results": {"notes": ["Learned potentials relaxed some other structures of this formula and put them higher, and DFT didn't calculate them, so one may still be lower. The nearest is in space group Fm-3m, and is estimated to lie about 45 meV per atom higher.", "The relaxed crystal is itself among the listed phases, one built by analogy with a form of HfNi₂Zn.", "No lower state came from starting with parallel or opposed spins."]}, "run_times": {"relaxation_and_ground_state": ["The learned potential PET-OMat, first guess at the structure, which DFT may not use (8 atoms): 10 s on 4 vCPUs (AMD EPYC).", "r²SCAN single point, 10 runs (8 atoms): from 6 s (405 k-points, light settings) to 19 s (405 k-points, spin-polarised, light settings) on 4 vCPUs (AMD EPYC), summing to 1.8 min.", "r²SCAN single point, 2 runs (16 atoms, 250 k-points, spin-polarised, light settings): 17 to 18 s each on 16 vCPUs (AMD EPYC).", "r²SCAN relaxation (8 atoms, 405 k-points, 6 steps): 17 s on 4 vCPUs (AMD EPYC).", "r²SCAN single point with band energies (8 atoms, 500 k-points, bands at 168 k-points): 21 s on 4 vCPUs (AMD EPYC).", "Together these used 20 vCPU-minutes."]}}